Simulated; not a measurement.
{"formula": "Gd4Cr4O11", "space_group": "P1", "property": "refractive index and optical absorption", "method": {"name": "r²SCAN+U by independent particles, moved to HSE06's gap, without excitons, local fields, phonons or spin–orbit coupling", "program": "dft", "known_error": "We have no test on magnets, and in our tests on 54 other crystals with direct gaps over 1.2 eV, it missed the refractive index measured below the gap by 3% on average."}, "notes": ["In a magnet one shift for all transitions is crude, and those within an ion's own shell, which colour many such crystals, are missing. r²SCAN+U misplaces the f levels of Gd, so the transitions from or to them are unreliable.", "The onsets share the error of HSE06's gap. In our tests on 44 magnetic insulators of 3d metals, HSE06 missed the measured gap, mostly an edge of absorption, by 0.7 eV on average, and was usually too wide.", "Coordinates of k are in the reciprocal axes of the conventional cell.", "The remaining notes are on the crystal's structure and ground state.", "In our tests on oxides, the gap in r²SCAN with a U missed measured ones by 0.5 eV on average, and was about as often too wide as too narrow.", "r²SCAN+U can choose the wrong magnetic order, or give one to a crystal that really has none."], "caution": "The crystal's structure or ground state is in some doubt; see the notes after the results.", "values": {"refractive_index_at_long_wavelengths": 2.32, "electronic_permittivity": 5.4, "refractive_index_at_589_nm": 2.49, "refractive_index_at_589_nm_by_polarisation": {"at 3° from c": 2.34, "at 43° from a": 2.37, "at 44° from b": 2.74}, "birefringence_at_long_wavelengths": 0.2, "birefringence_at_589_nm": 0.407, "abbe_number": null, "onset_of_direct_absorption_at_1_per_μm_eV": 2.63, "onset_above_band_gap_eV": 0.02, "onset_of_direct_absorption_at_10_per_μm_eV": 2.75, "direct_absorption_at_589_nm_per_μm": 0, "efficiency_of_an_ideal_solar_cell_0.5_μm_thick_by_direct_absorption_percent": 10.0}, "structure": {"cell": {"a": 5.304, "b": 5.546, "c": 7.609, "alpha": 89.89, "beta": 89.63, "gamma": 89.57}, "sites": [["Gd", "1a", 0, 0, 0], ["Gd", "1a", 0.0212, 0.1186, 0.5011], ["Gd", "1a", 0.5069, 0.6345, 0.5122], ["Gd", "1a", 0.5417, 0.5072, 0.0141], ["Cr", "1a", 0.0236, 0.5581, 0.7557], ["Cr", "1a", 0.0242, 0.5639, 0.2576], ["Cr", "1a", 0.5076, 0.0721, 0.7572], ["Cr", "1a", 0.5159, 0.068, 0.2565], ["O", "1a", 0.1217, 0.5919, 0.0066], ["O", "1a", 0.2106, 0.8649, 0.705], ["O", "1a", 0.2208, 0.8603, 0.3077], ["O", "1a", 0.3229, 0.3645, 0.3167], ["O", "1a", 0.4148, 0.1027, 0.0085], ["O", "1a", 0.6063, 0.0389, 0.506], ["O", "1a", 0.7048, 0.7567, 0.8067], ["O", "1a", 0.7207, 0.7693, 0.2104], ["O", "1a", 0.8166, 0.2654, 0.8037], ["O", "1a", 0.8239, 0.2651, 0.2067], ["O", "1a", 0.9254, 0.5314, 0.5064]], "relaxed_in": "r²SCAN+U (U = 1 eV on Cr)", "starting_structure": "a calculated one from the Open Quantum Materials Database"}, "ground_state": {"method": "r²SCAN+U", "program": "dft", "energy_above_hull_meV_per_atom": 81, "magnetic_order": "ferrimagnetic"}, "notes_on_the_results": {"notes": ["Every transition is moved up by 0.70 eV, which makes the least direct gap 2.63 eV, as in HSE06. That is also its band gap, to within 0.02 eV.", "The transition across r²SCAN+U's least direct gap, at the zone-boundary point k = (0, 0.5, 0), is allowed: its Kane energy 2|p|²/m is 1.01 eV, as a mean over polarisations.", "Some polarisation reaches 1 per μm at 2.63 eV, and at 2.98 eV all of them do, a spread of 0.35 eV. The first polarisation lies at 42° from b and the last at 41° from c, 86° apart.", "Up to 10 eV, the mean ε₂, smoothed by 0.1 eV, has peaks of 3.3 at 2.9 eV, 2.0 at 4.5 eV and 6.1 at 8.5 eV.", "The mean index rises by 0.2829 from 656 to 486 nm, for an Abbe number of 5.3, which doesn't count, since the crystal absorbs at or near those wavelengths.", "Sunlight (AM1.5G) offers 4.9 mA/cm² above the band gap of 2.61 eV, of which a film 500 nm thick on a mirror, with no reflection at its front, absorbs 4.7. With only the radiative loss of a perfect absorber with that gap, a film's efficiency would be 10.0%.", "The remaining notes are on the crystal's structure and ground state.", "The lowest calculated mixture of competing phases rests on the fitted energy of Cr, with which that metal's compounds are usually off by 0.1 eV for each of its atoms, and seldom by over 0.3. Alloys and other metal-rich compounds of Cr are left out in r²SCAN+U, and one of them might lower the mixture.", "Its opposed Gd and Cr moments are equal, as in an antiferromagnet, and it counts as ferrimagnetic only because no symmetry relates their sites."]}, "run_times": {"this_property": ["HSE06 single point with band energies (19 atoms, 32 k-points, bands at 4 k-points, spin-polarised): 96 s on 16 vCPUs (Intel Xeon 6975P-C).", "r²SCAN+U single point with independent-particle optics (19 atoms, 196 k-points, 217 bands, k·p interpolation between the k-points, spin-polarised): 5.0 min on 16 vCPUs (Intel Xeon).", "r²SCAN+U single point with independent-particle optics (19 atoms, 196 k-points, 1 k-point for the optics, 95 empty bands, spin-polarised): 6.3 min on 16 vCPUs (Intel Xeon).", "Together these used 3.4 vCPU-hours."]}}